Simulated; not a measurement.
{"formula": "La3Mn2N5", "space_group": "Immm", "property": "magnetic moments under pressure", "method": {"name": "r²SCAN, from cells of slightly less and more volume with the shape and atoms relaxed, at 0 K", "program": "dft", "known_error": "In our tests of r²SCAN on three strongly magnetic metals, the net moment's fall with pressure was within 12% of the measured one in two of them, but three times too small in YFe₂, and in 29 crystals whose d ln m/d ln V was 1 or more, another meta-GGA found no magnetic order in half, and typically differed by a factor of two in the rest."}, "notes": ["The remaining notes are on the crystal's structure and ground state.", "r²SCAN can give a metal moments that are too large, or that the real one lacks, and can choose the wrong order."], "caution": "The crystal's structure or ground state is in some doubt; see the notes after the results.", "structure": {"cell": {"a": 3.563, "b": 3.935, "c": 20.834}, "sites": [["La", "2a", 0, 0, 0], ["La", "4i", 0, 0, 0.187], ["Mn", "4i", 0, 0, 0.4044], ["N", "2c", 0.5, 0.5, 0], ["N", "4i", 0, 0, 0.3088], ["N", "4j", 0.5, 0, 0.0966]], "relaxed_in": "r²SCAN", "starting_structure": "a calculated one, made by putting other elements into a structure from the Materials Project or the Crystallography Open Database and relaxing it with the learned potential PET-OMat"}, "values": {"log_moment_slope_with_log_volume": 0.59, "hydrostatic_bulk_modulus_GPa": 147}, "ground_state": {"method": "r²SCAN", "program": "dft", "energy_above_hull_meV_per_atom": 36, "magnetic_order": "antiferromagnetic"}, "notes_on_the_results": {"notes": ["With 2% less and more volume (steps of 0.02 in ln V), and the shape and atoms relaxed, in the same magnetic order, the pressure changes by +3.05 and −2.83 GPa, which is a bulk modulus of 147 GPa. Each 1% of volume changes a by 0.43%, b by 0.27% and c by 0.29%.", "The integral of the spin density's size, which is 0.75 μB per atom, changes by −1.21% when squeezed and by +1.15% when stretched, so d ln m/d ln V is 0.59.", "The remaining notes are on the crystal's structure and ground state.", "The ground state's bands, in r²SCAN, touch or overlap only slightly, and that functional can close a real gap."]}, "run_times": {"this_property": ["r²SCAN relaxation in a fixed cell, 7 runs (20 atoms, 315 k-points, spin-polarised): from 48 s (2 steps) to 1.7 min (4 steps) on 16 vCPUs (Intel Xeon), summing to 8.3 min."]}}